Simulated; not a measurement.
{"formula": "RuPdPt14", "space_group": "P4/mmm", "property": "relaxed structure and formation energy", "method": {"name": "r²SCAN", "program": "dft", "known_error": "On alloys and other crystals with few anions or none in our tests, it missed measured formation enthalpies by 0.05 eV per atom and volumes by 1.5% on average. Its competing phases and elements may have used any of our builds. Put on one zero, their energies agreed within 0.13 meV per atom in nine of ten, but about one magnetic run in fifty ended in another state."}, "notes": ["A learned potential took the relaxation's first steps, and DFT finished it. No distortion of lower symmetry was looked for, except any that an order of spins or orbitals brings, so the crystal may be unstable against one.", "The values with spin–orbit coupling rest on a further run, with no atom moved and the spins started along c. All the others leave it out.", "The hull is built from a list of measured and predicted phases of these elements, in the same method. Most of those were relaxed by a learned potential and then loosely by DFT, which in a few left the potential's cell as it was.", "In our tests the cohesive energies of 22 transition metals missed by 0.4 eV per atom on average, and a compound carries its elements' errors in proportion.", "The states at the Fermi level are averaged over about 0.1 eV.", "A label such as Pt1 counts that element's sites, in the structure's order.", "The formation energy is relative to hcp Ru, fcc Pd (ferromagnetic in r²SCAN, unlike the real metal; the moments lower that metal by about 10 meV per Pd atom) and fcc Pt.", "Our list of phases has no other structure of this formula, so none was compared.", "The magnetic orders were compared without spin–orbit coupling, which is strong on Ru, and can change which is lowest.", "r²SCAN can give a metal moments that are too large, or that the real one lacks, and can choose the wrong order."], "caution": "Some of these results are doubtful; see the notes after them.", "values": {"formation_energy_eV_per_atom": -0.008, "energy_above_hull_meV_per_atom": 4, "cohesive_energy_eV_per_atom": 5.63, "band_gap_eV": 0.0, "states_at_fermi_level_per_eV_per_atom": 1.55, "unenhanced_sommerfeld_coefficient_mJ_per_K2_per_mol_of_atoms": 3.66, "density_g_per_cm3": 20.08, "volume_Å3_per_atom": 15.18, "magnetic_order": "antiferromagnetic", "kind_of_order_is_decided_in_this_method": true, "net_moment_μB_per_formula_unit": 0.0, "formation_energy_with_spin_orbit_eV_per_atom": -0.008, "band_gap_with_spin_orbit_eV": 0.0, "states_at_fermi_level_with_spin_orbit_per_eV_per_atom": 1.39, "dimensions_of_bonding": 3, "is_polar": false, "nearest_neighbours_Å": {"Ru–Pt": 2.75, "Pt–Pt": 2.76, "Pd–Pt": 2.77}, "neighbours": {"Ru": "12 Pt (8 at 2.75 and 4 at 2.78 Å) [cuboctahedron]", "Pd": "12 Pt (8 at 2.77 and 4 at 2.78 Å) [cuboctahedron]", "Pt1, Pt2 and Pt3": "12 Pt at 2.78 to 2.81 Å [cuboctahedron]", "Pt4": "8 Pt at 2.76 Å, 2 Ru at 2.78 Å and 2 Pd at 2.78 Å [cuboctahedron]", "Pt5": "1 Ru at 2.75 Å, 10 Pt at 2.76 to 2.81 Å and 1 Pd at 2.77 Å [cuboctahedron]"}, "shortest_distances_of_other_pairs_Å": {"Ru–Pd": 3.93}, "lowest_mixture_of_other_formulas": [{"formula": "Pt", "share_of_atoms": 0.625}, {"formula": "PdPt3", "space_group": "Cmmm", "share_of_atoms": 0.25, "formation_energy_eV_per_atom": -0.03, "structure_is_from": "Alexandria"}, {"formula": "RuPt", "space_group": "P4/nmm", "share_of_atoms": 0.125, "formation_energy_eV_per_atom": -0.037, "structure_is_from": "Alexandria"}], "energy_above_that_mixture_meV_per_atom": 4}, "structure": {"cell": {"a": 5.561, "c": 7.857}, "sites": [["Ru", "1a", 0, 0, 0], ["Pd", "1c", 0.5, 0.5, 0], ["Pt", "1b", 0, 0, 0.5], ["Pt", "1d", 0.5, 0.5, 0.5], ["Pt", "2e", 0, 0.5, 0.5], ["Pt", "2f", 0, 0.5, 0], ["Pt", "8r", 0.2482, 0.2482, 0.2464]], "relaxed_in": "r²SCAN", "before_relaxation": {"source": "a calculated one from the Alexandria database", "space_group": "P4/mmm", "cell": {"a": 5.633, "c": 7.821}, "sites": [["Ru", "1a", 0, 0, 0], ["Pd", "1c", 0.5, 0.5, 0], ["Pt", "1b", 0, 0, 0.5], ["Pt", "1d", 0.5, 0.5, 0.5], ["Pt", "2e", 0, 0.5, 0.5], ["Pt", "2f", 0, 0.5, 0], ["Pt", "8r", 0.2478, 0.2478, 0.2464]]}}, "notes_on_the_results": {"notes": ["Spin–orbit coupling's change in the states at the Fermi level is so large that it may come from a sharp peak in the density of states, and is then unreliable."]}, "run_times": {"relaxation_and_ground_state": ["The learned potential PET-MAD, first guess at the structure, which DFT may not use (16 atoms): 17 s on 4 vCPUs (AMD EPYC).", "r²SCAN single point, 4 runs (16 atoms): from 24 s (150 k-points, light settings) to 58 s (192 k-points, spin-polarised, light settings) on 4 vCPUs (Intel Xeon), summing to 2.6 min.", "r²SCAN single point, 9 runs (spin-polarised): from 9 s (16 atoms, 200 k-points, light settings) to 76 s (32 atoms, 320 k-points) on 16 vCPUs, summing to 4.8 min.", "r²SCAN relaxation, 3 runs (spin-polarised): from 15 s (16 atoms, 150 k-points, 5 steps) to 1.8 min (32 atoms, 320 k-points, 4 steps) on 16 vCPUs (AMD EPYC), summing to 3.2 min.", "r²SCAN single point with band energies (32 atoms, 320 k-points, bands at 58 k-points, spin-polarised): 1.9 min on 16 vCPUs (AMD EPYC).", "r²SCAN single point with density of states (32 atoms, 36 k-points, 288-point k-mesh for the density of states, spin-polarised): 38 s on 16 vCPUs (AMD EPYC).", "r²SCAN+SOC single point with density of states (32 atoms, 36 k-points, 288-point k-mesh for the density of states): 2.2 min on 16 vCPUs (AMD EPYC).", "Together these used 3.6 vCPU-hours."]}}